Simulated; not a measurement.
{"formula": "NiIn10S10", "space_group": "Pbam", "property": "relaxed structure and formation energy", "method": {"name": "r²SCAN", "program": "dft", "known_error": "On compounds other than oxides and halides in our tests, it missed measured formation enthalpies by 0.06 eV per atom and volumes by 1.6% on average. Its competing phases and elements may have used any of our builds. Put on one zero, their energies agreed within 0.13 meV per atom in nine of ten, but about one magnetic run in fifty ended in another state."}, "notes": ["A learned potential took the relaxation's first steps, and DFT finished it. No distortion of lower symmetry was looked for, except any that an order of spins or orbitals brings, so the crystal may be unstable against one.", "The hull is built from a list of measured and predicted phases of these elements, in the same method. Most of those were relaxed by a learned potential and then loosely by DFT, which in a few left the potential's cell as it was.", "In our tests the cohesive energies of 22 transition metals missed by 0.4 eV per atom on average, and a compound carries its elements' errors in proportion.", "A label such as In1 counts that element's sites, in the structure's order.", "Our list of phases has no other structure of this formula, so none was compared."], "caution": "Some of these results are doubtful; see the notes after them.", "structure": {"cell": {"a": 11.32, "b": 11.999, "c": 7.346}, "sites": [["Ni", "2a", 0, 0, 0], ["In", "4f", 0, 0.5, 0.2676], ["In", "4g", 0.1596, 0.1491, 0], ["In", "4h", 0.1494, 0.2219, 0.5], ["In", "8i", 0.1197, 0.9103, 0.2433], ["S", "4g", 0.1138, 0.6072, 0], ["S", "4h", 0.0715, 0.7737, 0.5], ["S", "4h", 0.2194, 0.0322, 0.5], ["S", "8i", 0.1702, 0.3241, 0.2166]], "relaxed_in": "r²SCAN", "before_relaxation": {"source": "a calculated one from the Open Quantum Materials Database", "space_group": "Pbam", "cell": {"a": 11.426, "b": 12.089, "c": 7.432}, "sites": [["Ni", "2a", 0, 0, 0], ["In", "4f", 0, 0.5, 0.2603], ["In", "4g", 0.1592, 0.1493, 0], ["In", "4h", 0.1477, 0.2209, 0.5], ["In", "8i", 0.1202, 0.9107, 0.2446], ["S", "4g", 0.1135, 0.6094, 0], ["S", "4h", 0.0722, 0.7737, 0.5], ["S", "4h", 0.2212, 0.0319, 0.5], ["S", "8i", 0.1701, 0.3236, 0.2169]]}}, "values": {"formation_energy_eV_per_atom": -0.628, "energy_above_hull_meV_per_atom": 55, "cohesive_energy_eV_per_atom": 3.4, "band_gap_eV": 0.15, "gap_is_direct": true, "least_direct_gap_eV": 0.15, "density_g_per_cm3": 5.08, "volume_Å3_per_atom": 23.76, "magnetic_order": "none", "dimensions_of_bonding": 3, "is_polar": false, "nearest_neighbours_Å": {"In–S": 2.41, "Ni–In": 2.49}, "neighbours": {"Ni": "6 In (4 at 2.49 and 2 at 2.54 Å) [octahedron, angles 85 to 95°]", "In1": "4 S (2 at 2.68 and 2 at 2.88 Å) and 1 In at 3.41 Å [InS₄, all to one side, with angles of 83, 86 and 165°]", "In2 and In4": "1 Ni at 2.49 to 2.54 Å and 3 S at 2.56 to 2.64 Å [InS₃, with angles of 74 to 96°]", "In3": "5 S (4 at 2.41 to 2.50 and 1 at 3.22 Å)", "S1": "3 In (1 at 2.61 and 2 at 2.68 Å)", "S2": "4 In (1 at 2.50, 2 at 2.56 and 1 at 3.22 Å)", "S3": "3 In (1 at 2.41 and 2 at 2.64 Å)", "S4": "4 In at 2.43 to 2.88 Å"}, "lowest_mixture_of_other_formulas": [{"formula": "InS", "space_group": "P6_3/mmc", "share_of_atoms": 0.889, "formation_energy_eV_per_atom": -0.707, "structure_is_by_analogy": true}, {"formula": "Ni3In2S2", "space_group": "R-3m", "share_of_atoms": 0.111, "formation_energy_eV_per_atom": -0.488, "structure_is_from": "the Materials Project"}], "energy_above_that_mixture_meV_per_atom": 55}, "notes_on_the_results": {"notes": ["With a gap as narrow as this crystal's, r²SCAN can put the wrong valley lowest, as it does in Ge.", "Through its 3 to 5 S, each In shares edges with 0 to 2 In, and corners with 4 to 10 In (In–S–In 96 to 170°). That count leaves out Ni.", "The formation energy is relative to ferromagnetic fcc Ni, tetragonal In and orthorhombic S₈.", "The InS in the mixture lies 5 meV per atom below a measured form, which is in space group Pnnm (COD 1540925).", "No lower state came from starting with parallel spins.", "The band gap is direct, at the zone-boundary point k = (0, 0, 0.5). Here k is in the reciprocal axes of the conventional cell.", "In r²SCAN, a gap as narrow as this crystal's is often half the real one, or less."]}, "run_times": {"relaxation_and_ground_state": ["The learned potential PET-OMat, first guess at the structure, which DFT may not use (42 atoms): 8 s on 4 vCPUs (AMD EPYC).", "r²SCAN single point, 5 runs (42 atoms): from 16 s (12 k-points, spin-polarised) to 55 s (64 k-points) on 16 vCPUs, summing to 2.6 min.", "r²SCAN single point (42 atoms, 16 k-points, light settings): 27 s on 4 vCPUs (Intel Xeon).", "r²SCAN relaxation (42 atoms, 24 k-points, 7 steps): 67 s on 16 vCPUs (Intel Xeon).", "r²SCAN single point with band energies, 2 runs (42 atoms, 24 k-points): 17 s (bands at 4 k-points) and 50 s (bands at 36 k-points) on 16 vCPUs (Intel Xeon).", "Together these used 79 vCPU-minutes."]}}